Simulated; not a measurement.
{"formula": "BaZnO2", "space_group": "Cmcm", "property": "refractive index and optical absorption", "method": {"name": "r²SCAN by independent particles, moved to HSE06's gap, without excitons, local fields, phonons or spin–orbit coupling", "program": "dft", "known_error": "In our tests on 54 crystals with direct gaps over 1.2 eV, it missed the refractive index measured below the gap by 3% on average, while Abbe numbers were about a quarter too high, and absorption near the edge was often only half the measured."}, "notes": ["The onsets share the error of HSE06's gap. In our tests on 31 oxides and halides of Zn, Cd, Ga, In, Ge, Sn or Sb, HSE06's gap was nearly always narrower than the measured one, by 0.55 eV on average.", "The remaining notes are on the crystal's structure and ground state.", "The gap in r²SCAN is typically 20 to 30% too narrow, by our tests."], "caution": "The crystal's structure or ground state is in some doubt; see the notes after the results.", "values": {"refractive_index_at_long_wavelengths": 1.96, "electronic_permittivity": 3.84, "refractive_index_at_589_nm": 2.0, "refractive_index_at_589_nm_by_polarisation": {"along a": 2.04, "along b": 2.01, "along c": 1.96}, "birefringence_at_long_wavelengths": 0.071, "birefringence_at_589_nm": 0.079, "abbe_number": 31, "onset_of_direct_absorption_at_1_per_μm_eV": 3.95, "onset_above_band_gap_eV": 0.08, "onset_of_direct_absorption_at_10_per_μm_eV": 4.92, "direct_absorption_at_589_nm_per_μm": 0, "efficiency_of_an_ideal_solar_cell_0.5_μm_thick_by_direct_absorption_percent": 0.1}, "structure": {"cell": {"a": 3.478, "b": 11.986, "c": 5.945}, "sites": [["Ba", "4c", 0, 0.3728, 0.25], ["Zn", "4c", 0, 0.1073, 0.25], ["O", "4a", 0, 0, 0], ["O", "4c", 0, 0.691, 0.25]], "relaxed_in": "r²SCAN", "starting_structure": "a calculated one from the Alexandria database"}, "ground_state": {"method": "r²SCAN", "program": "dft", "energy_above_hull_meV_per_atom": 6, "magnetic_order": "none"}, "notes_on_the_results": {"notes": ["Every transition is moved up by 1.05 eV, which makes the least direct gap 3.87 eV, as in HSE06. That is also its band gap.", "The transition across r²SCAN's least direct gap, at Γ, is allowed: its Kane energy 2|p|²/m is 1.47 eV, as a mean over polarisations (0.00 along a, 0.00 along b and 4.4 along c).", "Some polarisation reaches 1 per μm at 3.88 eV, and at 4.13 eV all of them do, a spread of 0.24 eV. By axis, it is first reached at 4.05 eV along a, 4.13 eV along b and 3.88 eV along c.", "Up to 11 eV, the mean ε₂, smoothed, has a peak of 4.7 at 8.3 eV.", "The remaining notes are on the crystal's structure and ground state.", "The crystal lies 6 meV per atom above another structure of this formula, a measured one (COD 1540010) in space group P3_121."]}, "run_times": {"this_property": ["HSE06 single point with band energies (8 atoms, 80 k-points, bands at 1 k-point): 13 s on 16 vCPUs (AMD EPYC).", "r²SCAN single point with independent-particle optics, 2 runs (8 atoms, 144 k-points): 9 s (1 k-point for the optics, 24 empty bands) and 2.5 min (37 empty bands) on 4 vCPUs (AMD EPYC).", "Together these used 14 vCPU-minutes."]}}